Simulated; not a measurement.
{"material": "amorphous Si₇₅Zr₂₅ oxynitride with 62% N", "nominal_atomic_percent": {"N": 37.46, "O": 22.96, "Si": 29.68, "Zr": 9.89}, "how_its_cells_were_made": "The learned potential PET-MAD-S 1.6 cooled 6 melts of about 101 atoms (starting temperature 3600 to 4200 K) at 80 to 92 K/ps, with its pressure corrected to DFT's, to 45% of their starting temperature, and then to 300 K in a few ps. VASP, in r²SCAN+rVV10 without spin, then relaxed each glass's atoms and volume at 0 K. Springs kept the hot anions from pairing. So fast a quench leaves more disorder than a real glass has, and the composition may really crystallise or unmix.", "cell": "Number 2 of 6. One cell's values scatter about the glass's.", "atoms_in_the_cell": {"N": 38, "O": 23, "Si": 30, "Zr": 10}, "structure": {"method": "A learned potential's quench, last relaxed in r²SCAN+rVV10 by our DFT code.", "cubic_cell_side_angstrom": 10.689, "positions_angstrom": {"N": [[6.32, 7.84, 1.95], [4.59, 6.26, 2.8], [6.8, 1.3, 7.99], [4.51, 1.64, 4.77], [7.94, 9.17, 0.26], [9.13, 9.6, 8.25], [10.0, 6.87, 7.29], [10.47, 7.95, 9.89], [7.98, 2.74, 3.52], [1.49, 9.26, 2.27], [5.28, 1.36, 1.88], [1.68, 6.04, 9.14], [4.71, 8.51, 8.72], [7.01, 4.08, 8.3], [10.24, 1.92, 1.78], [8.38, 8.78, 5.67], [0.08, 2.95, 4.34], [9.76, 0.34, 3.9], [3.7, 7.87, 0.5], [0.92, 3.79, 0.18], [5.55, 9.43, 6.15], [10.29, 4.75, 2.44], [8.56, 4.94, 5.58], [2.3, 7.67, 4.68], [3.0, 3.69, 9.0], [4.59, 5.64, 8.87], [0.47, 5.72, 4.96], [8.58, 3.93, 0.87], [3.36, 4.79, 0.71], [5.25, 2.62, 10.0], [3.03, 5.37, 6.43], [2.4, 4.83, 3.68], [4.62, 3.55, 2.95], [6.12, 4.08, 5.24], [7.33, 5.21, 2.99], [6.39, 6.94, 4.9], [4.98, 10.39, 0.05], [6.85, 6.85, 9.91]], "O": [[2.63, 1.5, 2.87], [10.29, 1.57, 6.68], [1.41, 1.67, 8.96], [4.14, 0.27, 7.58], [10.15, 10.37, 0.24], [7.8, 1.13, 1.12], [4.8, 2.78, 7.24], [9.71, 5.37, 9.41], [4.13, 8.92, 2.98], [0.28, 9.15, 6.23], [0.01, 4.14, 6.95], [2.97, 1.77, 0.27], [1.3, 6.45, 1.11], [2.45, 9.63, 9.84], [2.79, 8.91, 6.98], [6.54, 7.27, 7.38], [9.24, 1.74, 9.71], [5.99, 4.62, 0.47], [2.14, 10.09, 4.6], [2.03, 2.6, 6.1], [8.61, 6.63, 1.15], [7.86, 0.65, 5.77], [7.2, 10.11, 3.55]], "Si": [[0.63, 4.53, 3.76], [2.6, 8.86, 3.48], [0.38, 2.8, 6.05], [3.98, 9.17, 10.14], [4.32, 9.35, 7.32], [7.4, 7.63, 0.6], [2.98, 5.29, 8.17], [1.97, 2.73, 10.05], [4.57, 4.37, 10.19], [1.82, 5.32, 0.1], [5.59, 7.08, 8.82], [10.05, 5.48, 6.22], [9.32, 1.09, 0.49], [4.55, 1.31, 0.27], [6.03, 2.69, 8.45], [1.78, 8.92, 5.76], [9.5, 2.01, 3.52], [7.61, 4.14, 4.38], [3.69, 4.87, 2.42], [6.7, 8.22, 5.91], [10.28, 3.56, 1.17], [9.58, 8.56, 6.91], [10.67, 6.58, 8.91], [8.73, 5.27, 2.0], [9.36, 9.21, 9.93], [4.2, 1.85, 3.12], [8.4, 10.26, 4.65], [4.56, 7.71, 1.89], [6.23, 6.56, 3.3], [2.17, 6.01, 5.07]], "Zr": [[4.15, 3.66, 5.17], [8.8, 0.95, 7.87], [2.92, 1.87, 7.7], [6.64, 3.07, 1.74], [0.99, 0.4, 2.9], [6.83, 5.32, 6.61], [6.59, 10.2, 1.61], [5.85, 0.84, 6.17], [1.49, 8.35, 0.39], [7.85, 5.0, 9.88]]}}, "density": {"method": "The volume that VASP's r²SCAN+rVV10 gave after the learned potential's quench.", "known_error": "It was 4% from the measured density (root mean square) in 45 oxide glasses and dense films.", "g_per_cm3": 3.61}, "thermal_conductivity": {"method": "Calculated by the harmonic theory of Allen and Feldman, in r²SCAN+rVV10 without spin, by our plane-wave PAW DFT code. That relaxed the cell's atoms again at its volume, to 0.003 eV/Å, and found its force constants by perturbation theory, at 500 eV and Γ. They were interpolated to 4×4×4 wavevectors, with the long-ranged forces of the Born charges. A mode's diffusivity sums its couplings to the others by the heat flux, and we gave that sum's delta function a Gaussian's standard deviation of 1.6 meV, which is four spacings of the lower half of the modes. The modes have Bose–Einstein statistics, and the structure is frozen at every temperature. Anharmonicity, the long free paths of sound waves, any electrons' heat and a film's interfaces are left out.", "known_error": "It usually reads low, and it failed its check on films. For about 55 bulk oxide glasses at room temperature, it gave a median 0.8 of the measured value, and 0.65 to 1.1 for eight in ten. About a quarter of those were measured as diffusivities, which we multiplied by our own heat capacities. For 19 oxide and nitride films the median was 0.8 too, but that range was 0.5 to 1.6, and it predicted the changes between one laboratory's films no better than assuming none. In–Zn and In–Ga–Zn oxides read 0.45 to 0.75, and no oxide of Hf or Zr could be checked. Other temperatures are nearly unchecked, and the cold values can be much lower still, as Si₃N₄'s was at 100 K.", "at_300_k_w_per_m_k": 0.925, "along_x_y_and_z_at_300_k_w_per_m_k": [0.896, 0.853, 1.03], "by_temperature_w_per_m_k": {"100 K": 0.38, "150 K": 0.573, "200 K": 0.722, "250 K": 0.837, "300 K": 0.925, "400 K": 1.04, "500 K": 1.12, "600 K": 1.17}}, "dielectric_response": {"method": "Perturbation theory in r²SCAN+rVV10 by our DFT code, on a shifted 2×2×2 mesh, with the ions' part from the harmonic modes at Γ. One soft mode can dominate that part in a cell.", "known_error": "These weren't themselves checked against measurements. In 356 oxide cells both constants were a median 2% above those of a method in VASP, whose static constant erred by about 25% against measured oxides. That one was 1.6 to 1.8 times too high for five of nine films with much La or Zr, and only 0.4 to 0.6 of the four highest measured constants, those of Nb₂O₅, SrTa₂O₆, LaLuO₃ and a bismuth borate.", "electronic_dielectric_constant": 4.15, "static_dielectric_constant": 9.91, "mean_born_charges_e": {"N": -2.56, "O": -2.14, "Si": 3.36, "Zr": 4.56}}, "run_times": ["r²SCAN+rVV10 relaxation, perturbation theory with a field and Allen–Feldman sums in our DFT code (101 atoms): 448 s on 16 vCPUs (AMD EPYC)."]}